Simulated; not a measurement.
{"formula": "LaIr2SnAs", "space_group": "P4/nmm", "property": "band gap", "method": {"name": "HSE06, without phonons or spin–orbit coupling, but for the values that name the coupling", "program": "dft", "known_error": "In our tests HSE06 closed several narrow gaps, of up to 0.3 eV, and an optical one of 0.75 eV. A zero can also be false where the real crystal has a lower symmetry."}, "values": {"band_gap_eV": 0.0, "band_gap_with_spin_orbit_eV": 0.0}, "structure": {"origin_choice": 2, "cell": {"a": 4.488, "c": 10.171}, "sites": [["La", "2c", 0.25, 0.25, 0.2684], ["Ir", "2a", 0.75, 0.25, 0], ["Ir", "2c", 0.25, 0.25, 0.6016], ["Sn", "2c", 0.25, 0.25, 0.8622], ["As", "2b", 0.75, 0.25, 0.5]], "relaxed_in": "r²SCAN", "starting_structure": "a calculated one from the Open Quantum Materials Database"}, "ground_state": {"method": "r²SCAN", "program": "dft", "energy_above_hull_meV_per_atom": 21, "band_gap_eV": 0.0, "band_gap_with_spin_orbit_eV": 0.0, "magnetic_order": "none"}, "notes_on_the_results": {"notes": ["When HSE06 is made self-consistent with spin–orbit coupling, there is still no gap."]}, "run_times": {"this_property": ["HSE06 single point with band energies (10 atoms, 72 k-points, bands at 5 k-points): 38 s on 16 vCPUs (AMD EPYC).", "r²SCAN+SOC single point with band energies (10 atoms, 128 k-points, with a search for the band edges over many further k-points): 57 s on 16 vCPUs (Intel Xeon).", "HSE06+SOC single point with band energies (10 atoms, 72 k-points, bands at 4 k-points): 2.4 min on 32 vCPUs (AMD EPYC).", "Together these used 1.7 vCPU-hours."]}}